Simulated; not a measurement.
{"formula": "ZrB12", "space_group": "Fm-3m", "property": "the elastic constants, and the bulk, shear and Young's moduli", "method": {"name": "small strains, starting from the crystal as relaxed in SCAN", "program": "VASP 6.6.1", "run_in": "SCAN", "as_run": ["VASP strained the relaxed crystal, in SCAN."], "in_general": "The cell is strained slightly along each independent direction, its atoms are relaxed, and the elastic constants are read from the stresses, in the ground state's own method and magnetic order. The moduli are Hill's means for a dense polycrystal at 0 K. They say how a perfect crystal gives at first, and nothing of when it yields or breaks. Our DFT code, VASP or ABINIT gives the forces and stresses, and our own scripts fit the constants to them. Outside our DFT code they also relax the atoms, and they correct VASP's stress for its cutoff."}, "notes": ["VASP strained the relaxed crystal, in SCAN."], "values": {"bulk_modulus_in_GPa": 243, "shear_modulus_in_GPa": 222, "Young's_modulus_in_GPa": 511}, "structure": {"cell": {"a": 7.378}, "sites": [["Zr", "4a", 0, 0, 0], ["B", "48i", 0.5, 0.1698, 0.1698]], "relaxed_in": "SCAN", "starting_structure": "a measured one from the Crystallography Open Database"}, "notes_on_the_results": {"notes": ["Elastic constants in GPa (atoms relaxed under strains of about 2%): C₁₁ = 466, C₁₂ = 132, C₄₄ = 269.", "A polycrystal, by Hill's mean: bulk modulus 243 GPa, shear modulus 222 GPa, Young's modulus 511 GPa, Poisson's ratio 0.15."]}, "run_times": {"this_calculation": ["The learned potential PET-OMat, finite-difference Hessian to precondition DFT's relaxation, 2 runs (13 atoms): 8 to 9 s each on 4 vCPUs (AMD EPYC).", "VASP, SCAN relaxation in a fixed cell for the elastic constants, 2 runs (13 atoms, 11×11×11 k-mesh): 6.6 min (3 steps) and 6.6 min (4 steps) on 16 vCPUs (AMD EPYC).", "Together these used 3.5 vCPU-hours."]}}